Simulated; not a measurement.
{"formula": "ScHf2Co", "space_group": "Pnma", "property": "Bader charges", "method": {"name": "r²SCAN, with Bader's analysis of the density", "program": "our DFT code", "known_error": "In our tests on over 100 crystals, our DFT code's and VASP's mean charges of an element differed by 0.01 e in the median, and by about 0.3 e at most, in perchlorates, where our DFT code's match a calculation with all the electrons."}, "notes": ["A Bader charge is not an oxidation state: in a salt it's usually smaller, and in an alloy it also counts how the atoms share the space.", "Our own script averages the atoms' charges, and gives any maximum of the density on a bond between two like atoms of a non-metal or metalloid to those atoms.", "Electrons between the atoms, as in an electride, count as an atom's unless the density has a maximum there.", "The values leave out spin–orbit coupling.", "The remaining notes are on the crystal's structure and ground state.", "r²SCAN puts the magnetic metals Cr, Fe and Co too low in energy beside many of their compounds, so one that has been made can seem unstable, most of all where that element is among its competing phases."], "values": {"mean_charges_e": {"Sc": 1.37, "Hf": 0.44, "Co": -2.25}, "mean_basin_volumes_Å3": {"Sc": 12.4, "Hf": 21.6, "Co": 22.7}}, "structure": {"cell": {"a": 6.144, "b": 8.937, "c": 5.701}, "sites": [["Sc", "4c", 0.0284, 0.25, 0.142], ["Hf", "8d", 0.1725, 0.0616, 0.6773], ["Co", "4c", 0.3853, 0.25, 0.9226]], "relaxed_in": "r²SCAN", "starting_structure": "a calculated one from the Alexandria database"}, "ground_state": {"method": "r²SCAN", "program": "our DFT code", "energy_above_hull_meV_per_atom": 86, "magnetic_order": "none"}, "run_times": {"this_property": ["Our DFT code, r²SCAN single point with Bader charges (16 atoms, 294 k-points): 41 s on 16 vCPUs (Intel Xeon)."]}}